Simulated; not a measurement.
{"formula": "GaAl7N8", "space_group": "Cm", "property": "core-level binding energy in X-ray photoemission", "of": {"line": "Ga 2p3/2"}, "method": {"name": "HSE06 without the valence electrons' spin–orbit coupling, with a core electron taken out of one atom in a supercell of 64 atoms, and the valence electrons relaxed (ΔSCF)", "program": "dft", "known_error": "In our tests without moments, this calculation in HSE06 put 15 measured lines of elements past Ti too low by 0.4 to 2.8 eV, so only differences between one element's crystals should be set against measurements."}, "notes": ["The hole leaves the supercell charged. The DFT code adds 0.55 eV for its periodic images, with the electrons' permittivity of 4.3 to 4.5 that it gives in r²SCAN.", "Counted from the valence band's top, an energy tells as much of that top as of the atom's charge, and a spectrum that is counted from the Fermi level would lie higher.", "The energies are the calculation's own, with no measured line to set their scale. In the supercell, the DFT code's search for a lower state of the electrons was off. Satellites, vibrations and surfaces are left out.", "The remaining notes are on the crystal's structure and ground state.", "The gap in r²SCAN is typically 20 to 30% too narrow, by our tests."], "values": {"binding_energy_from_the_valence_band_top_eV": 1111.97, "counted_from": "the valence band's top"}, "structure": {"cell": {"a": 10.018, "b": 6.231, "c": 7.364, "beta": 132.88}, "sites": [["Ga", "2a", 0, 0, 0], ["Al", "2a", 0.0854, 0, 0.6667], ["Al", "2a", 0.5012, 0, 0.0005], ["Al", "2a", 0.5827, 0, 0.666], ["Al", "4b", 0.2511, 0.2502, 0.5007], ["Al", "4b", 0.3348, 0.2494, 0.1681], ["N", "2a", 0.3109, 0, 0.0007], ["N", "2a", 0.3929, 0, 0.6667], ["N", "2a", 0.8053, 0, 1], ["N", "2a", 0.8928, 0, 0.6602], ["N", "4b", 0.0613, 0.2506, 0.5007], ["N", "4b", 0.1471, 0.2547, 0.1709]], "relaxed_in": "r²SCAN", "starting_structure": "an ordered model of a disordered alloy, made by putting other elements into a structure from the Materials Project or the Crystallography Open Database and relaxing it with the learned potential PET-OMat"}, "ground_state": {"method": "r²SCAN", "program": "dft", "energy_above_hull_meV_per_atom": 3, "magnetic_order": "none"}, "notes_on_the_results": {"notes": ["The same calculation in plain r²SCAN gives 1117.98 eV. Part of that difference is the core's own, and alike in all of the element's crystals."]}, "run_times": {"this_property": ["HSE06 single point (16 atoms, 32 k-points): 11 s on 16 vCPUs (AMD EPYC).", "r²SCAN DFPT permittivity and Born charges with their ground state (16 atoms, 63 k-points, further k-points of its own for the field's response): 10 s on 16 vCPUs (AMD EPYC).", "pydefect, image-charge correction: 2 s on 4 vCPUs (AMD EPYC).", "HSE06 ΔSCF core-level binding energy from a ground state and a spin-polarised core-hole run (64 atoms, 8 k-points): 8.4 min on 16 vCPUs (AMD EPYC).", "r²SCAN single point (16 atoms, 32 k-points): 6 s on 4 vCPUs (AMD EPYC).", "r²SCAN ΔSCF core-level binding energy from a ground state and a spin-polarised core-hole run (64 atoms, 8 k-points): 36 s on 16 vCPUs (AMD EPYC).", "Together these used 2.5 vCPU-hours."]}}